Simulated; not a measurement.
{"property": "XPS core-level shifts at a defect", "host": "rhombohedral LaAlO₃", "formula": "LaAlO3", "space_group": "R-3c", "defect": "Bi on a site of Al", "symbol": "Bi_Al(+2)", "charge": 2, "series": ["Core-level shifts of the host's atoms around a guest on a site of Al in rhombohedral LaAlO₃"], "method": "Every value is calculated by DFT, and not measured, in the plane-wave PAW program VASP 6.6.1. The cell has 160 sites, on a lattice from r²SCAN in our DFT code, with one mean-value k-point, a cutoff of 410 eV and the PAW files Al_GW, Bi_d, La and O. The start is the lowest state of this charge in an earlier search of many sites, shapes and spins, in r²SCAN and HSE06. Its relaxation is in the meta-GGA r²SCAN, as a closed shell. That state's bonds, charges and core levels are used to choose at most three atoms, within 5.5 Å of the defect. On that structure, r²SCAN, the screened hybrid HSE06 and the GGA PBEsol give each one's binding energy as the difference of two total energies (ΔSCF), without and with a whole core hole. Its electron leaves the cell, the valence electrons relax, and the atoms and the other core electrons are held. The hole has no spin, and there is no spin–orbit coupling. Such an energy holds a constant of the PAW file, so only its shift is given, from a reference in the same supercell. Our own code aligns each cell with the perfect one by its far atoms' core levels, and takes out the potential of a charged defect's images, as Kumagai and Oba's point charges (Phys. Rev. B 89, 195205) in the crystal's calculated static permittivity. Bader charges are from critic2, with the smooth valence density summed in the whole density's basins, so they can differ from all-electron ones. The warm-ups start from neutral atoms' density, which in a charged cell draws a harmless warning from VASP's mixer (BRMIX).", "definitions": "A positive shift is to a higher binding energy. It's that between two peaks of one sample, with one Fermi level, in the limit of few defects. A defect that moves the Fermi level also moves all the peaks together, which isn't counted. A charged defect's own potential is counted, with no screening by free carriers or by a nearby defect of the other sign. The initial-state part is from the Kohn–Sham core level in the ground state, and the screening part is the rest, which is negative where the electrons screen the hole better than at the reference. The final state is the one that an SCF with a closed shell reached, and there are no satellites, widths or intensities. Few atoms lie beside a dilute defect, so a shift doesn't show that its peak could be seen. A small v is a vacancy.", "lab_check": "This method missed its lab check, whose mark was a mean miss of 25%. On 36 shifts of a host's atom with one or two known bonds changed, r²SCAN's mean miss was 0.63 eV, or 56% of the measured shifts' mean size (59% in HSE06 and 52% in PBEsol). Of the 34 that were measured at 0.3 eV or more, it gave 33 the right sign and 1 almost no shift, but it gave the smaller shift of Si–H in silicon the wrong sign. All are lines of O, C, Si, Ge or As, so no metal's line was checked, and none was measured at a lone defect in a bulk crystal. They are of the same bond at a surface, at an interface or in a film, where its strain, screening and charge differ. Our shift was too large in 13 of the 14 where our defect was charged (mostly O–H), and too small in 15 of the 22 where it was neutral. On 6 shifts between two forms of a guest, mostly in heavily doped or implanted samples, r²SCAN's mean miss was 2.55 eV (89%), with every sign right. Most of that miss is from two shifts in SiO₂ between forms of opposite charge, which it made about 2.5 times too large.", "known_error": "In our tests in r²SCAN, a cell about twice as large moved 35 shifts at 16 charged defects by a mean 0.02 eV (1.5% of their mean size) and at most 0.08, and 12 shifts at 6 neutral ones by a mean 0.04 eV (6%) and at most 0.15, at a deep defect in silicon. A cutoff of 600 eV with harder PAW files for the light elements moved 20 shifts by a mean 0.01 eV (0.7%). Like atoms' core levels in the perfect cells differ by up to 0.04 eV, and mostly by under 0.01, so a shift of under 0.1 eV means little. Searching 47 defects again, with three times the random moves, found a state that was over 0.1 eV lower at 5 of their 154 stable charges (3%), all in oxides.", "notes": ["Bi's own line isn't given, as this defect is the reference for Bi's other forms in this crystal.", "In our tests on a few gas molecules, the frozen core of this PAW file for Al put two Al 2p shifts a mean 0.15 eV (12%) off all-electron ΔSCF's in PySCF."], "lines": [{"line": "O 1s", "atom": "O4", "which": "the O whose bonds the defect changes most, or one of several such, which is on or near a site of its own, 2.0 Å from the nearest part of the defect", "neighbours_in_r²SCAN": "1 Al at 1.89 Å, 1 Bi at 2.03 Å and 4 La at 2.51 to 3.11 Å", "Bader_charge_in_r²SCAN_e": -1.37, "against": "the line of O in the perfect crystal", "shift_eV": {"r²SCAN": 1.0, "HSE06": 1.07, "PBEsol": 0.91}, "agreement_between_methods": "The three methods agree on the sign. They span 0.16 eV, or 16% of their mean size.", "parts_in_r²SCAN_eV": {"initial_state": 1.34, "screening": -0.34}, "alignment_and_images_included_in_r²SCAN_eV": 0.37, "reference_sites_in_r²SCAN": [{"neighbours": "2 Al at 1.90 Å and 4 La at 2.52 to 2.85 Å", "Bader_charge_e": -1.55}]}, {"line": "Al 2p", "atom": "Al17", "which": "of the Al at and around the defect, the one with the largest initial-state shift, which is on or near a site of its own, 3.9 Å from the nearest part of the defect", "neighbours_in_r²SCAN": "6 O at 1.86 to 1.91 Å", "Bader_charge_in_r²SCAN_e": 2.52, "against": "the line of Al in the perfect crystal", "shift_eV": {"r²SCAN": 0.23, "HSE06": 0.24, "PBEsol": 0.23}, "agreement_between_methods": "The three methods agree on the sign. They span 0.01 eV, or 4% of their mean size.", "parts_in_r²SCAN_eV": {"initial_state": 0.25, "screening": -0.02}, "alignment_and_images_included_in_r²SCAN_eV": 0.35, "reference_sites_in_r²SCAN": [{"neighbours": "6 O at 1.90 Å", "Bader_charge_e": 2.52}]}], "structure_in_r²SCAN": {"shape": "One Bi lies on a 6-fold site of Al, with 6 O at 2.03 Å.", "largest_force_eV_per_Å": 0.02, "triplet_above_the_closed_shell_at_this_structure_and_k_point_eV": 3.4, "nearest_and_most_shifted_atoms": {"columns": "atom, x, y and z (Å from the defect's middle), Bader charge (e), and initial-state shift (eV; Al 2p, La 3d and O 1s) from its own site in the perfect crystal, or for one of the defect's own atoms from its reference", "rows": ["Bi1 0.000 0.000 0.000 +2.65 –", "O2 -0.313 1.636 1.154 -1.37 +1.34", "O3 0.313 -1.636 -1.154 -1.37 +1.34", "O4 1.260 1.088 -1.156 -1.37 +1.34", "O5 -1.572 0.546 -1.156 -1.37 +1.34", "O6 -1.259 -1.089 1.156 -1.37 +1.34", "O7 1.573 -0.546 1.156 -1.37 +1.34", "La8 0.000 0.000 -3.403 +2.15 +0.32", "La9 0.001 0.000 3.403 +2.15 +0.32", "La10 -2.802 -1.646 -1.127 +2.15 +0.24", "La11 2.827 -1.603 -1.127 +2.15 +0.24", "La12 -0.024 3.249 -1.128 +2.15 +0.24", "La13 -2.826 1.603 1.128 +2.15 +0.24", "La14 2.802 1.646 1.128 +2.15 +0.24", "La15 0.025 -3.249 1.128 +2.15 +0.24", "Al16 -2.737 1.575 -2.226 +2.52 +0.25", "Al17 2.733 1.583 -2.227 +2.52 +0.25"]}, "primitive_cell_Å": ["-2.6844 1.5498 4.3704", "-2.6844 -1.5498 -4.3704", "0.0000 -3.0997 4.3704"], "supercell_matrix": [[-1, 1, -1], [-1, 1, 3], [3, 1, -1]], "nearest_image_Å": 13.1}, "run_times": ["r²SCAN relaxation in VASP, with core levels and a triplet's single point (160 atoms): 1,631 s on 16 vCPUs (AMD EPYC).", "r²SCAN relaxation of the perfect cell in VASP, with core levels (160 atoms): 335 s on 16 vCPUs (Intel Xeon).", "r²SCAN single point in VASP, and its Bader charges in critic2, 2 runs (160 atoms): 338 to 460 s each on 16 vCPUs (Intel Xeon).", "r²SCAN single points without a core hole and with each, in VASP, from a semilocal warm-up, 3 runs (160 atoms): 584 to 1,611 s each on 16 vCPUs (AMD EPYC, Intel Xeon).", "HSE06 single point without a core hole, in VASP, from a semilocal warm-up, 2 runs (160 atoms): 1,809 to 1,939 s each on 16 vCPUs (AMD EPYC).", "HSE06 single point with a core hole, in VASP, from a semilocal warm-up, 4 runs (160 atoms): 1,308 to 2,704 s each on 16 vCPUs (AMD EPYC, Intel Xeon).", "PBEsol single points without a core hole and with each, in VASP, from a semilocal warm-up, 3 runs (160 atoms): 439 to 704 s each on 16 vCPUs (AMD EPYC).", "PBEsol single point without a core hole, in VASP, from a semilocal warm-up (160 atoms): 353 s on 16 vCPUs (AMD EPYC)."]}